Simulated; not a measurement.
{"formula": "Sr2ZnAsP", "space_group": "Cmc2_1", "property": "piezoelectric response", "method": {"name": "r²SCAN+rVV10, from the Berry phases and stresses of strained cells, the Born charges and the vibrations at Γ, at 0 K, with the response to a field in r²SCAN", "program": "dft", "known_error": "In our tests of r²SCAN on three crystals like wurtzite, d₃₃ was 2 to 20% from the measured one, and a soft crystal's coefficients, or those whose electrons' and atoms' parts largely cancel, can be much further off."}, "notes": ["The coefficients are the independent ones of one domain, in Voigt's notation, with x along a and y in the plane of a and b. e is for a held strain, and d for a free crystal. Both change sign in the inverted crystal."], "caution": "The crystal's structure or ground state is in some doubt; see the notes after the results.", "values": {"largest_longitudinal_e_C_per_m2": 0.96, "largest_longitudinal_d_pC_per_N": 62.7, "largest_shear_d_pC_per_N": 117, "size_of_hydrostatic_d_pC_per_N": 7.8, "largest_longitudinal_g_mV_m_per_N": 178, "largest_thickness_coupling_k2_percent": 8.0, "largest_shear_thickness_coupling_k2_percent": 38.1, "largest_clamped_film_e31f_C_per_m2": 2.14, "largest_harvesting_figure_GPa": 25.4, "e_C_per_m2": {"e15": -0.1, "e24": -0.68, "e31": 0.07, "e32": -1.52, "e33": 0.96}, "d_pC_per_N": {"d15": -2.6, "d24": -25.6, "d31": 12.0, "d32": -82.5, "d33": 62.7}, "elastic_constants_GPa": {"C11": 114, "C12": 38.3, "C13": 29.7, "C22": 55.0, "C23": 40.8, "C33": 63.3, "C44": 26.5, "C55": 39.8, "C66": 40.0}}, "structure": {"cell": {"a": 4.272, "b": 16.475, "c": 7.34}, "sites": [["Sr", "4a", 0, 0.0316, 0], ["Sr", "4a", 0, 0.2026, 0.3164], ["Zn", "4a", 0, 0.4063, 0.1376], ["As", "4a", 0, 0.1667, 0.7267], ["P", "4a", 0, 0.4394, 0.7967]], "relaxed_in": "r²SCAN+rVV10", "starting_structure": "a calculated one from the Open Quantum Materials Database"}, "ground_state": {"method": "r²SCAN+rVV10", "program": "dft", "energy_above_hull_meV_per_atom": 9, "magnetic_order": "none"}, "notes_on_the_results": {"notes": ["The longitudinal e is largest in size along (x, y, z) = (0.00, 0.87, 0.50), at −0.96 C/m². Of that, −0.04 comes from the electrons with the atoms held, and −0.92 from the atoms' shifts.", "A plate's most nearly longitudinal thickness vibration has a coupling k² of up to 8.0%, with the plate's normal along c. Along it, the static permittivity with the cell held is 18.7, and the stiffness against stretching is 63 GPa. A shear thickness vibration's k² is up to 38.1%, with the normal along (x, y, z) = (0.00, 0.59, 0.81). Its motion is along (x, y, z) = (0.00, 0.75, −0.66), with an e of 1.04 C/m² in size and a stiffness at zero field of 10.7 GPa. The static permittivity along that normal is 18.7.", "In a film that its substrate holds in the plane, the transverse coefficient e₃₁,f, which is the charge on its faces for a stretch in the plane, is up to 2.14 C/m² in size, with the film's normal along c. With that normal, e₃₁,f is −2.14 C/m² for a stretch along (x, y, z) = (0.00, 1.00, 0.00), against −0.38 for one across that. Of the −2.14, −0.20 comes from the electrons with the atoms held, and −1.94 from the atoms' shifts, to which the vibration at 58 cm⁻¹ (86% Zn, by kinetic energy) gives −1.03. The harvesting figure e₃₁,f²/ε is up to 25.4 GPa, with the normal along c, where the film's relative permittivity is 20.3.", "In size, the largest longitudinal d is 62.7 pC/N, along c. The largest voltage coefficient g of a plate with electrodes on its faces, which is d over the free crystal's permittivity, both along its normal, is 178 mV m/N, along c. The largest shear coefficient of any cut is 117 pC/N in size, with the field along (x, y, z) = (0.00, 0.56, 0.83), and the shear in a plane that contains the field. The hydrostatic coefficient, which is the polarisation that an equal pressure on all sides gives, is 7.8 pC/N in size. For a field along the polar axis, in whichever sense gives the larger result, the least of the three principal strain coefficients is −62.7 pC/N.", "The remaining notes are on the crystal's structure and ground state.", "Another structure of this formula, one from OQMD in space group Cmc2_1 too but with its atoms arranged differently, lies 9 meV per atom below the crystal.", "At its size, the gap in r²SCAN+rVV10 is typically 20 to 40% too narrow, by our tests, and can be under half the real one."]}, "run_times": {"this_property": ["r²SCAN+rVV10 finite-difference Γ-point phonons with their ground state (10 atoms, 120 k-points): 90 s on 16 vCPUs (AMD EPYC).", "r²SCAN DFPT permittivity and Born charges with their ground state (10 atoms, 120 k-points, 540-point k-mesh for the density and further k-points of its own for the field's response): 72 s on 16 vCPUs (AMD EPYC).", "r²SCAN+rVV10 single point with Berry-phase polarisation, 7 runs (10 atoms, 320 k-points): 11 to 40 s each on 16 vCPUs, summing to 2.7 min.", "Together these used 86 vCPU-minutes."]}}